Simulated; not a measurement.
{"formula": "Cu2CoSiS4", "space_group": "Pmn2_1", "property": "band gap", "method": {"name": "HSE06, without phonons or spin–orbit coupling", "program": "dft", "known_error": "In our tests on 44 magnetic insulators of 3d metals, HSE06 missed the measured gap, mostly an edge of absorption, by 0.7 eV on average, and was usually too wide."}, "notes": ["Whether the gap is direct is judged in the zone of the magnetic cell, which is twice as large as the crystal's primitive cell and folds its bands.", "HSE06 can open a false gap in a magnetic chalcogenide, pnictide or intermetallic compound of V, Cr, Fe, Co or Ni that is really a metal, or make a real gap far too wide: in one of our tests three times the measured one.", "The remaining notes are on the crystal's structure and ground state.", "r²SCAN can choose the wrong magnetic order, or give one to a crystal that really has none."], "structure": {"cell": {"a": 7.284, "b": 6.354, "c": 6.088}, "sites": [["Cu", "4b", 0.2479, 0.1743, 0], ["Co", "2a", 0, 0.3458, 0.4861], ["Si", "2a", 0, 0.67, 0.9883], ["S", "2a", 0, 0.3551, 0.8653], ["S", "2a", 0, 0.6745, 0.342], ["S", "4b", 0.2404, 0.8338, 0.8722]], "relaxed_in": "r²SCAN", "starting_structure": "a calculated one from the Open Quantum Materials Database"}, "values": {"band_gap_eV": 2.26, "gap_type": "indirect", "least_direct_gap_eV": 2.32}, "ground_state": {"method": "r²SCAN", "program": "dft", "energy_above_hull_meV_per_atom": 0, "band_gap_eV": 0.79, "magnetic_order": "antiferromagnetic"}, "run_times": {"this_property": ["HSE06 single point with band energies (32 atoms, 16 k-points, bands at 5 k-points, spin-polarised): 1.9 min on 32 vCPUs (Intel Xeon)."]}}